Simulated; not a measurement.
{"formula": "Fr2TlAlCl6", "space_group": "Fm-3m", "property": "refractive index and optical absorption", "method": {"name": "r²SCAN+rVV10 by independent particles, moved to HSE06's gap, without excitons, local fields, phonons or spin–orbit coupling", "program": "dft", "known_error": "In our tests on 54 crystals with direct gaps over 1.2 eV, it missed the refractive index measured below the gap by 3% on average, while Abbe numbers were about a quarter too high, and absorption near the edge was often only half the measured."}, "notes": ["The onsets share the error of HSE06's gap. In our tests on ten halides of Tl or Pb, HSE06 without spin–orbit coupling missed the measured gap by 0.3 eV on average, either way.", "In our tests on five halides of Tl or Pb, HSE06's gap with the coupling was 0.4 to 1.0 eV narrower than the measured one.", "The remaining notes are on the crystal's structure and ground state.", "Nearly all the compounds of Fr from which the hull is built are copies of like elements' compounds, so a missing competing phase is likelier than usual.", "Without spin–orbit coupling, the gap in r²SCAN+rVV10 of a halide of Tl or Pb is typically about 10% too narrow.", "With spin–orbit coupling a gap in r²SCAN+rVV10 is usually too narrow, so it needn't be nearer the real one than the gap without."], "caution": "Some of these results are doubtful; see the notes after them.", "structure": {"cell": {"a": 10.713}, "sites": [["Fr", "8c", 0.25, 0.25, 0.25], ["Tl", "4a", 0, 0, 0], ["Al", "4b", 0.5, 0.5, 0.5], ["Cl", "24e", 0.2823, 0, 0]], "relaxed_in": "r²SCAN+rVV10", "starting_structure": "a guess, made by putting other elements into another crystal's structure, with its cell estimated from like compounds, by learned potentials and a fit to DFT's volumes"}, "values": {"refractive_index_at_long_wavelengths": 1.81, "electronic_permittivity": 3.28, "refractive_index_at_589_nm": 1.85, "abbe_number": 32, "onset_of_direct_absorption_at_1_per_μm_eV": 5.08, "onset_above_band_gap_eV": 0.46, "onset_of_direct_absorption_at_10_per_μm_eV": 5.14, "direct_absorption_at_589_nm_per_μm": 0, "efficiency_of_an_ideal_solar_cell_0.5_μm_thick_by_direct_absorption_percent": 0.0}, "ground_state": {"method": "r²SCAN+rVV10", "program": "dft", "energy_above_hull_meV_per_atom": 9, "magnetic_order": "none"}, "notes_on_the_results": {"notes": ["Every transition is moved up by 0.49 eV, which makes the least direct gap 5.08 eV, as in HSE06. The band gap in HSE06 is 4.63 eV, and without phonons nothing is absorbed between the two.", "The transition across r²SCAN+rVV10's least direct gap, at L, is allowed: its Kane energy 2|p|²/m is 2.36 eV, as a mean over polarisations.", "Up to 12 eV, the mean ε₂, smoothed by 0.1 eV, has 6 peaks, of which the lowest in energy and the most prominent are 1.9 at 5.4 eV, 3.6 at 6.3 eV, 3.0 at 7.5 eV and 5.0 at 9.9 eV.", "Spin–orbit coupling, which is left out, narrows the least direct gap by 0.18 eV, and may move the onsets by as much."]}, "run_times": {"this_property": ["HSE06 single point with band energies (10 atoms, 16 k-points, bands at 2 k-points): 6 s on 16 vCPUs (Intel Xeon).", "r²SCAN+rVV10 single point with independent-particle optics, 2 runs (10 atoms, 4×4×4 k-mesh): 26 s (1 k-point for the optics, 30 empty bands) and 2.0 min (54 empty bands, k·p interpolation between the k-points) on 4 vCPUs (Intel Xeon).", "Together these used 12 vCPU-minutes."]}}